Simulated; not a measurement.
{"formula": "SrPdPtP", "space_group": "Imm2", "property": "orbital make-up of the electronic states", "method": {"name": "r²SCAN, with Löwdin's projections of the states", "program": "our DFT code", "known_error": "In our tests on 61 crystals, our DFT code and VASP agreed within 0.05 eV on a centre and 1 point on a share nine times in ten, but another choice of orbitals often changes a share by 10 to 60% of itself, and typically moves a centre by 0.1 eV, or by 0.3 for an early metal's d and 0.7 for a metal's p."}, "notes": ["Our DFT code projects the states on free atoms' orbitals, made orthogonal by Löwdin's method, and our own script averages over energy, so counts and shares are approximate.", "A shell's centre is the mean energy of the middle 80% of its filled states, over all its element's atoms, and its marks are the means around their 10% and 90% points. Its count includes its share of the bonds, so a formally empty shell has one too.", "Energies are from the Fermi level, and states are counted down to −12 eV, or −17 for P 3p. A shell may have gaps between its marks, so its centre is a mean and needn't be a level. Weight in a distant band can pull a mark far out, and the centre too.", "Densities of states are of both spins, and are converged to about 5%, except beside narrow peaks and in dips. Those at the Fermi level are averaged over about 0.1 eV, so beside a steep edge they take in its tail.", "The rest of the states lies in shells that aren't named, such as most elements' outer s, or in no orbital, as between the atoms. Most metals' empty p shells aren't projected on, so their neighbours' counts and shares take in part of that weight.", "The empty d shell of Sr is projected on for the shares, and not for the counts.", "The d shell of Sr is wide enough to take in part of the neighbours' states, so its weight at the Fermi level can be too high.", "These states are calculated without spin–orbit coupling, which would split Pt 5d."], "values": {"filled_shells": {"Pd 4d": {"electrons_per_atom": 9.4, "centre_eV": -2.71, "lower_mark_eV": -4.6, "upper_mark_eV": -1.4}, "Pt 5d": {"electrons_per_atom": 9.1, "centre_eV": -3.07, "lower_mark_eV": -5.4, "upper_mark_eV": -1.5}, "P 3p": {"electrons_per_atom": 3.8, "centre_eV": -4.17, "lower_mark_eV": -6.1, "upper_mark_eV": -0.7}}, "states_at_the_fermi_level_per_eV_per_atom": 0.33, "mean_states_per_eV_per_atom_in_ranges_from_the_fermi_level": {"−1.5 to 0 eV": 0.57, "−0.3 to 0 eV": 0.37, "0 to 0.3 eV": 0.3, "0 to 1.5 eV": 0.33}, "shares_at_the_fermi_level_percent": {"P 3p": 34, "Pt 5d": 20, "Pd 4d": 19, "Sr 4d": 16, "the rest": 11}, "states_at_the_fermi_level_per_eV_per_atom_of_its_element": {"Sr 4d": 0.21, "Pd 4d": 0.25, "Pt 5d": 0.26, "P 3p": 0.45}}, "structure": {"cell": {"a": 4.148, "b": 4.303, "c": 9.42}, "sites": [["Sr", "2a", 0, 0, 0], ["Pd", "2a", 0, 0, 0.3488], ["Pt", "2a", 0, 0, 0.6446], ["P", "2b", 0, 0.5, 0.2475]], "relaxed_in": "r²SCAN", "starting_structure": "a calculated one from the Alexandria database"}, "ground_state": {"method": "r²SCAN", "program": "our DFT code", "energy_above_hull_meV_per_atom": 102, "magnetic_order": "none"}, "notes_on_the_results": {"notes": ["Within 1.5 eV of the Fermi level the density of states, per eV and atom and averaged over about 0.1 eV, is highest (1.04) at the lower end of that range. Within 1.5 eV of the Fermi level it is lowest (0.29) at +0.35 eV."]}, "run_times": {"this_property": ["Our DFT code, r²SCAN single point with density of states, 2 runs (4 atoms, 9×9×9 k-mesh, 17×17×17 k-mesh for the density of states): 12 to 18 s each on 16 vCPUs (AMD EPYC).", "Of these, the runs added for the analysis of the shells (methods run: r²SCAN) used 3.2 vCPU-minutes.", "Of these, the runs added for the analysis of the Fermi level (methods run: r²SCAN) used 4.8 vCPU-minutes.", "A calculation may also rest on runs that weren't added for it."]}}